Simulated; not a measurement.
{"formula": "NaBa4B3N6", "space_group": "Im-3m", "property": "large polarons", "method": {"name": "r²SCAN, by Fröhlich's model and Feynman's solution of it, from the band masses, the Born charges and the vibrations at Γ", "program": "dft", "known_error": "In our tests on six simple semiconductors and halides, the electrons' coupling lay within 20% of the value that follows from measurements in five (listed by Devreese, arXiv:cond-mat/0004497) and was half of it in CuCl (whose measured phonon we took from memory), and holes, edges of d or f bands and compounds of Pb, Bi or Po weren't tested."}, "notes": ["Masses are in electron masses, at the polar phonons' energy from each band edge, and α is the Fröhlich coupling. The model leaves out short-range forces, which can trap a carrier whatever its α.", "The remaining notes are on the crystal's structure and ground state.", "The gap in r²SCAN is typically 20 to 30% too narrow, by our tests."], "caution": "Some of these results are doubtful; see the notes after them.", "structure": {"cell": {"a": 7.913}, "sites": [["Na", "2a", 0, 0, 0], ["Ba", "8c", 0.25, 0.25, 0.25], ["B", "6b", 0, 0.5, 0.5], ["N", "12e", 0.3297, 0, 0]], "relaxed_in": "r²SCAN", "starting_structure": "a measured one from the Crystallography Open Database"}, "values": {"electron_frohlich_coupling": 2.26, "electron_polaron_binding_meV": 102, "electron_polaron_mass_m_e": 0.72, "hole_frohlich_coupling": 3.59, "hole_polaron_binding_meV": 165, "hole_polaron_mass_m_e": 2.5, "mean_longitudinal_polar_phonon_meV": 44}, "ground_state": {"method": "r²SCAN", "program": "dft", "energy_above_hull_meV_per_atom": 0, "magnetic_order": "none"}, "notes_on_the_results": {"notes": ["ε∞ is 4.04 and ε₀ is 16.6, and 1/ε∞ − 1/ε₀, as a mean over directions, is 0.187. The longitudinal polar modes that screen most lie at about 40 meV.", "Electrons, at Γ: the conductivity mass is 0.47, and α uses ⟨√m⟩² = 0.45. Summed over the polar modes, α is 2.26, and with a mean phonon of 44 meV the length √(ħ/2mω) is 13.9 Å. The polaron is bound by 102 meV, and its mass is 0.72.", "Holes, at H: the conductivity mass is 1.1, and α uses ⟨√m⟩² = 1.1, over 3 bands. Summed over the polar modes, α is 3.59, and with a mean phonon of 44 meV the length √(ħ/2mω) is 8.8 Å. The polaron is bound by 165 meV, and its mass is 2.5. The bands' mixing, which is left out, would make the polaron heavier. By direction and band, the masses run from about 0.59 to 2.5 or more, so one mass stands for them only roughly."]}, "run_times": {"this_property": ["r²SCAN DFPT Γ-point phonons, permittivity and Born charges with their ground state (14 atoms, 4×4×4 k-mesh, further k-points of its own for the field's response): 14 s on 16 vCPUs (AMD EPYC).", "r²SCAN single point with band energies, 2 runs (14 atoms, 32 k-points, bands at 49 k-points): 22 s each on 4 vCPUs (Intel Xeon).", "Together these used 6.7 vCPU-minutes."]}}